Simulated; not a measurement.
{"formula": "CaYAgTeSe2", "space_group": "Cmcm", "property": "band gap", "method": {"name": "HSE06, without phonons or spin–orbit coupling, but for the values that name the coupling", "program": "dft", "known_error": "In our tests on 80 compounds of Cu or Ag, HSE06 missed the measured gap by 0.35 eV on average, and was usually too narrow."}, "notes": ["The change that spin–orbit coupling makes to the gap is from HSE06 made self-consistent with it.", "Coordinates of k are in the reciprocal axes of the conventional cell."], "values": {"band_gap_eV": 1.61, "gap_type": "direct", "valence_top_at": "zone-boundary point k = (0, 1, 0)", "conduction_bottom_at": "zone-boundary point k = (0, 1, 0)", "least_direct_gap_eV": 1.61, "band_gap_with_spin_orbit_eV": 1.51, "least_direct_gap_with_spin_orbit_eV": 1.51}, "structure": {"cell": {"a": 4.095, "b": 13.902, "c": 11.134}, "sites": [["Ag", "4c", 0, 0.4795, 0.25], ["Ca", "4c", 0, 0.7851, 0.25], ["Y", "4a", 0, 0, 0], ["Te", "4c", 0, 0.1114, 0.25], ["Se", "8f", 0, 0.3634, 0.0665]], "relaxed_in": "r²SCAN+rVV10", "starting_structure": "a calculated one from the Open Quantum Materials Database"}, "ground_state": {"method": "r²SCAN+rVV10", "program": "dft", "energy_above_hull_meV_per_atom": 98, "band_gap_eV": 1.21, "band_gap_with_spin_orbit_eV": 1.13, "magnetic_order": "none"}, "run_times": {"this_property": ["HSE06 single point with band energies, 2 runs (12 atoms): 13 s (12 k-points, bands at 1 k-point) and 42 s (81 k-points, bands at 6 k-points) on 16 vCPUs (AMD EPYC).", "HSE06+SOC single point with band energies (12 atoms, 12 k-points, bands at 1 k-point): 43 s on 32 vCPUs (AMD EPYC).", "Together these used 38 vCPU-minutes."]}}